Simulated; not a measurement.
{"formula": "Sr3CuTa2O9", "space_group": "C2/m", "property": "band gap", "method": {"name": "HSE06, without phonons or spin–orbit coupling, but for the values that name the coupling", "program": "dft", "known_error": "In our tests on nine magnetic oxides of copper, HSE06's gap was always wider than the measured one, by 1.4 eV on average."}, "notes": ["Whether the gap is direct is judged in the zone of the magnetic cell, which is twice as large as the crystal's primitive cell and folds its bands.", "Excitations within a partly filled d shell can absorb light far below this gap.", "That is with the moments along c, and is only an estimate, since a magnet's band edges may be other states in the two methods.", "The remaining notes are on the crystal's structure and ground state.", "r²SCAN can choose the wrong magnetic order, or give one to a crystal that really has none."], "values": {"band_gap_eV": 3.8, "gap_type": "indirect", "least_direct_gap_eV": 3.93, "band_gap_with_spin_orbit_eV": 3.79, "sizes_of_the_largest_moments_within_atomic_spheres_μB": {"Cu": 0.79}}, "structure": {"cell": {"a": 9.697, "b": 5.719, "c": 6.972, "beta": 92.62}, "sites": [["Sr", "2a", 0, 0, 0], ["Sr", "4i", 0.3361, 0, 0.3383], ["Cu", "2c", 0, 0, 0.5], ["Ta", "4i", 0.3265, 0, 0.8218], ["O", "2b", 0, 0.5, 0], ["O", "4e", 0.25, 0.25, 0], ["O", "4i", 0.1486, 0, 0.6884], ["O", "8j", 0.1014, 0.2592, 0.3343]], "relaxed_in": "r²SCAN", "starting_structure": "a calculated one from the Alexandria database"}, "ground_state": {"method": "r²SCAN", "program": "dft", "energy_above_hull_meV_per_atom": 17, "band_gap_eV": 1.02, "band_gap_with_spin_orbit_eV": 1.02, "magnetic_order": "antiferromagnetic"}, "notes_on_the_results": {"notes": ["The gap with spin–orbit coupling is HSE06's, less the 0.01 eV that the coupling takes from the gap in r²SCAN on this structure.", "The remaining notes are on the crystal's structure and ground state.", "The crystal's relaxation began in space group P-3m1 with 15 atoms in the primitive cell, and didn't keep that symmetry."]}, "run_times": {"this_property": ["HSE06 single point with band energies (30 atoms, 30 k-points, bands at 8 k-points, spin-polarised): 2.1 min on 16 vCPUs (AMD EPYC)."]}}